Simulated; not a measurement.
{"material": "amorphous SiO₂/largely crystalline HfO₂ with an oxide layer of Ca", "family": "dipole layers between amorphous silica and largely crystalline hafnia", "design": {"dopant": "Ca", "codopant": null, "share": 50}, "added_cations_1e14_per_cm2": {"Ca": 7.26}, "method": "Learned potentials made this structure. NEP89 quenched the two films, and PET-MAD relaxed them, and then, with every mass set to 25 u, melted the middle of the stack at 5000 K, held it at 3200 K for 4.5 ps, cooled it to 1400 K in 9 ps and then to 100 K, and relaxed it. r²SCAN at 500 eV (PAW, Γ point, dipole correction) then relaxed it for up to 12 steps, towards 0.12 eV/Å. Atoms tagged 0 stayed where the potentials put them, and those tagged 2 moved as one body. The undoped stacks' and crystalline oxides' values were calculated beforehand in the DFT code, with the same PAW files. A threshold shift is the vacuum step of a blank, which is the same stack with a layer of HfO₂, less this stack's.", "check_against_measurements": "This method missed its check: for six elements, differences between mean shifts were 0.32 V off, where 0.25 was allowed and predicting no change gives 0.44. That supports a large change's direction, and not its size. The other quantities are unchecked. No measured shift was compared for Ca.", "limits": "There is no silicon channel, gate metal or fixed charge, and the layer was put at the interface by hand. The potentials have no explicit long-range electrostatics. PET-MAD's energies favour large dipoles more than r²SCAN's do, so it probably exaggerates differences between layers. The slab's free faces can set its gap. The melt's height is fixed by an assumed volume for each oxide, which the added thickness mostly repeats.", "note": "This is one small glass. Its step scatters from glass to glass by 0.6 to 1.2 V, depending on the layer, so only the mean of many is a prediction. A state's shares are as the DFT code divides it among the atoms, and another division would give other shares.", "zero_of_the_shifts": "The blank only adds HfO₂ to HfO₂, which should shift nothing, yet its vacuum step lies 0.26 ± 0.05 V from that of the stack with no layer, for an unknown cause. So the zero of these shifts is unsure by about that much, and those from the blank were mostly more negative than the measured ones.", "threshold_shift_of_all_cells_V": {"mean": -0.842, "standard_error": 0.079, "cells": 128, "mean_from_the_stack_with_no_layer": -0.578}, "r2SCAN": {"vacuum_step_hafnia_less_silica_eV": 0.107, "slab_gap_eV": 3.791, "highest_filled_state_shares": {"O": 0.92, "Si": 0.0, "Hf": 0.01, "Ca": 0.07}, "lowest_empty_state_shares": {"O": 0.64, "Si": 0.18, "Hf": 0.02, "Ca": 0.16}, "threshold_shift_V": -1.075, "largest_force_left_eV_per_angstrom": 0.11, "dopants": {"Ca": {"effective_coordination_number": 4.47, "oxygen_bond_angstrom": 2.313, "share_of_its_oxygens_on_Si": 0.35, "share_of_its_oxygens_on_Hf": 0.61}}, "Si_O_Si_bridges": 45, "oxygens_on_one_Si": 6, "O_O_bonds": 0}, "structure_from_the_learned_potentials": {"cell_angstrom": [10.5, 10.5, 29.0], "elements": "O O O Si O O Si O O Si Si Si O O Si Si O Si O Si O Si Si Si O O Si O Si O O O Si Si O O Si O O Si O O Si O O O O O O O O O O Si O Si Si O O Si O O O O O O O O Si O O O O Hf Hf O O O O O O O O Hf Hf O O Hf O O O Hf O O O O Hf Hf O O O O Hf O Hf O O O Hf O Hf Hf O O O O O Hf Hf Hf O O O Hf Hf O O Hf O Hf O O O Hf O Hf O O O O Hf O Hf O Ca Ca O O O Ca O O O O Ca O Ca Ca Ca Ca", "tags": "0110111100111100010000100000110111010111101111010000110011100111100010102121122122212112121111111122221112222122121112211221221112222211211222111111111111111111", "positions_angstrom": [[9.99, 1.163, 5.545], [7.236, 1.36, 11.078], [7.674, 5.7, 20.005], [6.334, 0.602, 7.335], [10.406, 8.401, 9.5], [7.213, 3.731, 12.728], [8.247, 5.008, 12.947], [1.726, 1.151, 9.641], [8.33, 4.993, 8.037], [7.31, 4.896, 9.302], [0.236, 1.757, 9.41], [4.533, 8.604, 10.14], [8.642, 9.539, 10.963], [0.159, 2.912, 10.591], [10.016, 8.405, 7.926], [2.273, 7.023, 7.155], [2.165, 5.665, 6.257], [6.467, 6.909, 11.472], [5.89, 4.426, 8.621], [10.462, 2.546, 6.334], [2.137, 4.033, 8.326], [7.879, 7.685, 6.112], [2.69, 4.551, 12.359], [8.198, 4.75, 6.421], [9.816, 9.944, 7.425], [5.176, 10.099, 6.783], [4.969, 8.501, 7.005], [7.59, 0.715, 6.316], [7.192, 2.029, 12.591], [6.886, 6.222, 10.075], [8.616, 7.689, 7.549], [5.634, 1.632, 13.08], [9.854, 4.325, 10.558], [10.215, 8.886, 11.061], [2.608, 6.528, 8.68], [8.295, 3.986, 10.206], [9.007, 10.452, 6.1], [4.034, 3.639, 12.504], [2.545, 4.835, 10.782], [7.985, 0.287, 10.085], [1.007, 10.018, 11.397], [3.49, 7.952, 6.56], [3.876, 7.223, 12.588], [7.66, 6.479, 12.49], [9.395, 0.936, 9.66], [8.394, 1.533, 13.514], [8.546, 9.016, 5.348], [8.861, 5.167, 14.395], [6.987, 0.029, 8.7], [0.841, 7.789, 7.204], [8.214, 6.169, 5.578], [1.482, 3.083, 5.973], [3.496, 7.711, 11.059], [4.039, 2.101, 13.06], [6.249, 7.796, 6.267], [5.566, 3.624, 7.222], [1.888, 5.233, 9.383], [5.211, 6.294, 12.306], [2.985, 1.191, 12.125], [2.477, 4.132, 6.741], [10.492, 2.224, 7.917], [9.664, 4.824, 12.084], [5.951, 8.414, 11.007], [3.7, 10.027, 10.213], [2.78, 6.058, 13.048], [5.664, 2.043, 7.535], [4.088, 3.887, 6.594], [4.992, 8.235, 8.594], [2.383, 0.27, 10.858], [6.736, 4.058, 6.174], [0.259, 5.34, 9.668], [9.41, 3.754, 5.991], [3.557, 0.433, 21.638], [8.99, 0.382, 19.564], [2.145, 5.69, 22.123], [2.367, 5.71, 19.871], [2.4, 9.181, 20.005], [8.765, 2.191, 23.603], [8.767, 9.187, 23.604], [5.13, 7.437, 17.867], [1.03, 0.44, 21.838], [6.281, 3.941, 21.838], [0.708, 9.191, 23.65], [6.303, 5.699, 18.252], [10.061, 0.439, 23.23], [6.365, 9.27, 16.145], [10.416, 7.612, 17.897], [2.146, 9.19, 22.124], [2.193, 3.865, 17.914], [8.766, 5.691, 23.605], [3.696, 2.174, 14.636], [8.997, 3.829, 19.503], [7.634, 2.174, 19.955], [7.685, 0.47, 18.031], [10.113, 5.555, 19.231], [6.632, 2.139, 16.181], [3.806, 7.457, 19.492], [6.344, 2.212, 18.234], [8.809, 7.434, 21.646], [3.516, 9.188, 23.596], [8.809, 0.435, 21.647], [0.707, 2.191, 23.651], [1.092, 9.226, 18.446], [4.91, 9.216, 19.649], [1.223, 5.91, 18.003], [6.282, 0.442, 21.838], [3.556, 3.937, 21.64], [1.028, 3.94, 21.835], [4.809, 7.44, 23.225], [0.796, 5.578, 16.076], [7.397, 9.191, 22.131], [2.144, 2.191, 22.123], [7.671, 9.162, 19.933], [5.955, 2.19, 23.651], [4.869, 2.23, 19.706], [7.574, 4.012, 18.08], [10.193, 9.18, 19.88], [4.808, 0.439, 23.224], [10.061, 3.939, 23.229], [0.995, 2.094, 18.384], [2.367, 2.214, 19.967], [1.03, 7.439, 21.837], [6.282, 7.441, 21.84], [3.678, 3.938, 19.431], [4.809, 3.94, 23.224], [5.956, 5.69, 23.652], [10.197, 2.111, 19.912], [6.399, 9.207, 18.14], [5.007, 3.912, 17.779], [7.396, 2.191, 22.13], [3.514, 2.188, 23.594], [3.516, 5.691, 23.595], [0.709, 5.689, 23.65], [10.061, 7.439, 23.229], [2.345, 0.431, 18.045], [9.016, 7.405, 19.501], [3.558, 7.436, 21.638], [5.117, 0.499, 17.863], [10.34, 0.366, 17.933], [8.806, 3.938, 21.647], [7.396, 5.691, 22.132], [5.955, 9.192, 23.651], [3.798, 0.463, 19.485], [7.689, 7.351, 18.012], [0.4, 6.238, 13.705], [1.77, 3.507, 15.515], [6.472, 5.653, 16.174], [10.004, 3.315, 17.683], [1.493, 3.902, 13.195], [8.904, 1.436, 16.068], [10.379, 7.802, 12.19], [0.391, 1.917, 15.247], [4.864, 5.659, 19.703], [2.434, 7.579, 17.959], [5.391, 7.483, 15.506], [4.091, 8.233, 13.778], [5.606, 3.827, 15.377], [8.903, 5.359, 16.526], [0.168, 1.913, 13.13], [5.202, 0.514, 15.547]]}, "structure_after_r2SCAN": {"cell_angstrom": [10.5, 10.5, 29.0], "elements": "O O O Si O O Si O O Si Si Si O O Si Si O Si O Si O Si Si Si O O Si O Si O O O Si Si O O Si O O Si O O Si O O O O O O O O O O Si O Si Si O O Si O O O O O O O O Si O O O O Hf Hf O O O O O O O O Hf Hf O O Hf O O O Hf O O O O Hf Hf O O O O Hf O Hf O O O Hf O Hf Hf O O O O O Hf Hf Hf O O O Hf Hf O O Hf O Hf O O O Hf O Hf O O O O Hf O Hf O Ca Ca O O O Ca O O O O Ca O Ca Ca Ca Ca", "tags": "0110111100111100010000100000110111010111101111010000110011100111100010102121122122212112121111111122221112222122121112211221221112222211211222111111111111111111", "positions_angstrom": [[9.99, 1.163, 5.545], [7.15, 1.325, 10.991], [7.36, 5.388, 19.69], [6.334, 0.602, 7.335], [10.372, 8.374, 9.495], [7.112, 3.672, 12.567], [8.14, 4.929, 12.874], [1.664, 1.052, 9.554], [8.33, 4.993, 8.037], [7.31, 4.896, 9.302], [0.2, 1.72, 9.396], [4.473, 8.545, 10.127], [8.586, 9.509, 10.943], [0.144, 2.878, 10.564], [10.016, 8.405, 7.926], [2.273, 7.023, 7.155], [2.165, 5.665, 6.257], [6.37, 6.854, 11.5], [5.89, 4.426, 8.621], [10.462, 2.546, 6.334], [2.137, 4.033, 8.326], [7.879, 7.685, 6.112], [2.572, 4.472, 12.319], [8.198, 4.75, 6.421], [9.816, 9.944, 7.425], [5.176, 10.099, 6.783], [4.969, 8.501, 7.005], [7.59, 0.715, 6.316], [7.083, 1.984, 12.496], [6.908, 6.198, 10.12], [8.616, 7.689, 7.549], [5.519, 1.582, 12.935], [9.821, 4.282, 10.502], [10.143, 8.841, 11.056], [2.608, 6.528, 8.68], [8.282, 3.888, 10.11], [9.007, 10.452, 6.1], [3.928, 3.59, 12.526], [2.538, 4.789, 10.744], [7.953, 0.258, 10.069], [0.924, 9.982, 11.364], [3.49, 7.952, 6.56], [3.722, 7.154, 12.508], [7.506, 6.423, 12.573], [9.363, 0.906, 9.651], [8.282, 1.462, 13.4], [8.546, 9.016, 5.348], [8.81, 4.956, 14.286], [6.987, 0.029, 8.7], [0.841, 7.789, 7.204], [8.214, 6.169, 5.578], [1.482, 3.083, 5.973], [3.401, 7.627, 10.967], [3.922, 2.01, 12.954], [6.249, 7.796, 6.267], [5.566, 3.624, 7.222], [1.869, 5.23, 9.372], [5.074, 6.228, 12.26], [2.89, 1.149, 11.993], [2.477, 4.132, 6.741], [10.492, 2.224, 7.917], [9.534, 4.883, 11.959], [5.862, 8.358, 11.03], [3.627, 9.951, 10.165], [2.651, 5.983, 12.999], [5.664, 2.043, 7.535], [4.088, 3.887, 6.594], [4.992, 8.235, 8.594], [2.304, 0.193, 10.783], [6.736, 4.058, 6.174], [0.24, 5.31, 9.628], [9.41, 3.754, 5.991], [3.244, 0.105, 21.321], [8.708, 0.061, 19.262], [1.832, 5.362, 21.806], [2.063, 5.4, 19.576], [2.1, 8.87, 19.685], [8.453, 1.863, 23.286], [8.455, 8.859, 23.287], [4.862, 7.121, 17.564], [0.717, 0.112, 21.521], [5.968, 3.613, 21.521], [0.395, 8.863, 23.333], [6.015, 5.376, 17.989], [9.748, 0.111, 22.913], [6.158, 8.972, 15.882], [10.129, 7.29, 17.59], [1.833, 8.862, 21.806], [1.892, 3.559, 17.647], [8.454, 5.363, 23.288], [3.517, 1.958, 14.499], [8.701, 3.482, 19.206], [7.339, 1.845, 19.653], [7.392, 0.16, 17.749], [9.782, 5.229, 18.89], [6.352, 1.792, 15.912], [3.522, 7.154, 19.193], [6.053, 1.87, 17.953], [8.496, 7.106, 21.328], [3.203, 8.859, 23.279], [8.496, 0.107, 21.33], [0.394, 1.863, 23.334], [0.797, 8.911, 18.127], [4.618, 8.895, 19.364], [0.959, 5.62, 17.763], [5.969, 0.114, 21.52], [3.243, 3.609, 21.323], [0.715, 3.612, 21.518], [4.496, 7.112, 22.908], [0.65, 5.314, 15.829], [7.084, 8.863, 21.814], [1.831, 1.863, 21.806], [7.379, 8.834, 19.618], [5.642, 1.862, 23.334], [4.568, 1.906, 19.4], [7.271, 3.674, 17.798], [9.905, 8.86, 19.566], [4.496, 0.111, 22.906], [9.748, 3.611, 22.912], [0.698, 1.763, 18.037], [2.064, 1.875, 19.635], [0.718, 7.111, 21.52], [5.969, 7.113, 21.523], [3.382, 3.608, 19.137], [4.496, 3.611, 22.907], [5.643, 5.361, 23.335], [9.911, 1.782, 19.584], [6.118, 8.891, 17.871], [4.712, 3.607, 17.484], [7.083, 1.863, 21.813], [3.201, 1.86, 23.276], [3.203, 5.363, 23.278], [0.396, 5.361, 23.332], [9.748, 7.111, 22.912], [2.051, 0.1, 17.712], [8.725, 7.095, 19.202], [3.245, 7.107, 21.321], [4.82, 0.157, 17.572], [10.033, 0.038, 17.61], [8.493, 3.61, 21.33], [7.084, 5.362, 21.815], [5.643, 8.864, 23.334], [3.481, 0.139, 19.178], [7.421, 7.028, 17.705], [0.282, 6.122, 13.69], [1.609, 3.28, 15.349], [6.273, 5.333, 15.907], [9.689, 2.991, 17.372], [1.343, 3.789, 13.063], [8.671, 1.197, 15.848], [10.291, 7.77, 12.188], [0.283, 1.615, 15.144], [4.552, 5.342, 19.406], [2.161, 7.282, 17.658], [5.28, 7.171, 15.232], [3.926, 8.212, 13.651], [5.34, 3.524, 15.208], [8.654, 5.099, 16.39], [0.068, 1.674, 13.051], [4.92, 0.148, 15.285]]}, "run_times": ["melt and quench of 2 cells with the learned potential PET-MAD, 64 runs (160 atoms): 2,224 to 5,007 s each on 4 vCPUs (AMD EPYC, Intel Xeon).", "r²SCAN relaxation, 128 runs (160 atoms): 94 to 841 s each on 16 vCPUs (AMD EPYC, Intel Xeon).", "HSE06 single point, 4 runs (160 atoms): 440 to 697 s each on 16 vCPUs (AMD EPYC, Intel Xeon)."]}